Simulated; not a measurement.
{"formula": "Hg3SbI3", "space_group": "Pm", "property": "orbital make-up of the electronic states", "method": {"name": "r²SCAN+rVV10, with Löwdin's projections of the states", "program": "our DFT code", "known_error": "In our tests on 61 crystals, our DFT code and VASP agreed within 0.05 eV on a centre and 1 point on a share nine times in ten, but another choice of orbitals often changes a share by 10 to 60% of itself, and typically moves a centre by 0.1 eV, or by 0.3 for an early metal's d and 0.7 for a metal's p."}, "notes": ["Our DFT code projects the states on free atoms' orbitals, made orthogonal by Löwdin's method, and our own script averages over energy, so counts and shares are approximate.", "A shell's centre is the mean energy of the middle 80% of its filled states, over all its element's atoms, and its marks are the means around their 10% and 90% points. Its count includes its share of the bonds, so a formally empty shell has one too.", "Energies are from the valence-band top, and states are counted down to −17 eV. A shell may have gaps between its marks, so its centre is a mean and needn't be a level. Weight in a distant band can pull a mark far out, and the centre too.", "The shares of the highest filled and the lowest empty state are means over any states that are degenerate with them. Those within 0.3 eV can differ, since a flatter band nearby can outweigh that state.", "These states are calculated without spin–orbit coupling, which would split Hg 5d, I 5p and Sb 5p."], "caution": "Some of these results are doubtful; see the notes after them.", "structure": {"cell": {"a": 7.464, "b": 4.922, "c": 7.295, "beta": 102.15}, "sites": [["Hg", "1a", 0, 0, 0], ["Hg", "1a", 0.4516, 0, 0.8821], ["Hg", "1b", 0.6813, 0.5, 0.3278], ["Sb", "1a", 0.7242, 0, 0.1841], ["I", "1a", 0.1105, 0, 0.649], ["I", "1b", 0.2361, 0.5, 0.1675], ["I", "1b", 0.6461, 0.5, 0.709]], "relaxed_in": "r²SCAN+rVV10", "starting_structure": "a calculated one from the Alexandria database"}, "values": {"filled_shells": {"Hg 5d": {"electrons_per_atom": 9.9, "centre_eV": -6.64, "lower_mark_eV": -7.2, "upper_mark_eV": -6.1}, "Sb 5s": {"electrons_per_atom": 1.8, "centre_eV": -9.2, "lower_mark_eV": -10.3, "upper_mark_eV": -4.2}, "Sb 5p": {"electrons_per_atom": 3.8, "centre_eV": -2.39, "lower_mark_eV": null, "upper_mark_eV": -0.5}, "I 5p": {"electrons_per_atom": 5.5, "centre_eV": -1.95, "lower_mark_eV": -4.5, "upper_mark_eV": -0.9}}, "shares_within_0.3_eV_of_the_valence_band_top_percent": {"Sb 5p": 59, "I 5p": 28, "Hg 5d": 6, "the rest": 7}, "shares_within_0.3_eV_of_the_conduction_band_bottom_percent": {"I 5p": 21, "Sb 5s": 16, "Sb 5p": 5, "Hg 5d": 2, "the rest": 56}, "shares_of_the_highest_filled_state_percent": {"Sb 5p": 69, "I 5p": 19, "Hg 5d": 7, "the rest": 5}, "shares_of_the_lowest_empty_state_percent": {"Sb 5s": 21, "I 5p": 17, "Hg 5d": 3, "Sb 5p": 1, "the rest": 58}}, "ground_state": {"method": "r²SCAN+rVV10", "program": "our DFT code", "energy_above_hull_meV_per_atom": 39, "magnetic_order": "none"}, "notes_on_the_results": {"notes": ["Part of Sb 5p lies far down, among the s bands, which pull its lower mark down to −6.4 eV, so that isn't given as a value.", "The rest of the states lies in shells that aren't named, such as most elements' outer s, or in no orbital, as between the atoms. At the conduction-band bottom it is so large that the named shells are a poor description. Most metals' empty p shells aren't projected on, so their neighbours' counts and shares take in part of that weight.", "The remaining notes are on the crystal's structure and ground state.", "The crystal's relaxation moved far from the starting structure.", "At its size, the gap in r²SCAN+rVV10 is typically 20 to 40% too narrow, by our tests, and can be under half the real one."]}, "run_times": {"this_property": ["Our DFT code, r²SCAN+rVV10 single point with density of states (7 atoms, 96 k-points, 704-point k-mesh for the density of states): 50 s on 16 vCPUs (Intel Xeon)."]}}